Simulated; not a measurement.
{"molecule": "MoH2Cl2", "what": "How dichlorodihydridomolybdenum ionises, takes up an electron and breaks into ions, in the gas", "formula": "H2Cl2Mo", "about": "Each species is calculated as one molecule in vacuum, in its lowest form found. Molecules are chosen to fill series, and some have never been made.", "series": ["The ions of MH2Cl2, in the gas", "The ions of MoCl2X2, in the gas", "The ions of MoH2X2, in the gas", "The ions of MoHₙCl2, in the gas", "The ions of MoH₄₋ₙClₙ, in the gas", "The ions of MoH2Clₙ, in the gas", "Ions by the loss of H from MH2Cl2, in the gas", "Ions by the loss of X from MoCl2X2, in the gas", "Ions by the loss of H from MoH2X2, in the gas", "Ions by the loss of H from MoH₄₋ₙClₙ, in the gas", "Ions by the loss of H from MoH2Clₙ, in the gas", "Ions by the loss of Cl from MH2Cl2, in the gas", "Ions by the loss of Cl from MoCl2X2, in the gas", "Ions by the loss of X from MoH2X2, in the gas", "Ions by the loss of Cl from MoHₙCl2, in the gas", "Ions by the loss of Cl from MoH₄₋ₙClₙ, in the gas", "Ions by the loss of Cl from MoH2Clₙ, in the gas"], "method": {"program": "PySCF 2.15.1, with density fitting. Our own code converges most of its orbitals, by direct minimisation, moves the atoms, and does some of its sums in a faster order.", "structures": "Relaxed in ωB97X-D3(BJ) and def2-TZVP (def2-SVP on C and H past 12 atoms), with core potentials beyond Kr, and with diffuse s and p functions for an anion. Differences of its forces gave the harmonic vibrations. Hirshfeld's charges and spins rest on spherical, spin-restricted Hartree–Fock atoms in their ground configurations, with fractional fillings.", "search": "A neutral's shapes, conformers and spins were searched with the learned potential OrbMol-v2, and then with DFT. Each ion was relaxed in its likely spins, first in def2-SVP, from the neutral's structure, from forms that the potential proposed and, with up to 8 atoms, from stretched and bent ones. It's the lowest form that any start reached, even if its bonds changed. Other isomers weren't searched for, and may lie lower.", "energies": "Differences of single points on those structures, with all electrons and scalar relativity (X2C), in x2c-TZVPPall with diffuse s, p and d functions (on H, x2c-TZVPall with a diffuse s). Each electronic state is the lowest found in ωB97X-D3(BJ), and the other methods start from it. Open shells are unrestricted, and so is a singlet where that was found to lower it. The main method is ωB97M-V, whose VV10 term is added after convergence, and B2GP-PLYP is a double hybrid. Each species has the spin that is lowest in ωB97M-V, unless all three other functionals put another lower. PBE0, and r²SCAN more so, tend to spread a hole or an extra electron too widely, which makes such ions too stable. An anion counts only if it holds its electron, in ωB97M-V and at its own structure, since the energy of one that doesn't depends on the basis.", "CCSD(T)": "On BHandHLYP's determinant of the same state, in x2c-QZVPPall with diffuse s to f functions (on H, x2c-TZVPPall with diffuse s and p). The empty orbitals are cut to the natural ones with fillings over about 10⁻⁴, and MP2 adds the rest. The valence is correlated, with the outer core of groups 1 to 12 and the filled d shell of groups 13 and 14. It isn't extrapolated to a complete basis.", "shared_terms": "Every method's value includes the same spin–orbit shift, from two-component X2C with Boettger's screening, in a split-valence basis, with 30% exact and 70% non-collinear Slater exchange, whose spin part is scaled where a transition metal's spin would otherwise change. In tests that scaling itself lowered a state by up to 0.14 eV (2% of an ionisation energy), and which states had it isn't recorded. The shift can also miss much of a degenerate level's lowering, which matters most in small radicals of heavy metals. Adiabatic values and thresholds are for 0 K, with the same unscaled zero-point energies. Vertical ones have none. An affinity is positive where the anion lies below the neutral."}, "checks_against_measurements": ["On 24 measured vertical ionisation energies of transition metals' compounds (d⁰ and d¹⁰ halides and oxides, metallocenes and two carbonyls), ωB97M-V is off by a mean of 0.22 eV (2.3%), which passes the limit of 5% that was set beforehand, as do its trends. It had no case like this one, so this counts as unchecked.", "On 23 measured adiabatic ionisation energies of transition metals' compounds (small oxides, carbonyls, Cp compounds and three monofluorides), ωB97M-V is off by a mean of 0.22 eV (2.9%), which passes the limit of 5% that was set beforehand, as do its trends. It had no case like this one, so this counts as unchecked.", "On 36 measured adiabatic electron affinities of transition metals' compounds (mostly oxides and carbonyls, with only two halides), ωB97M-V is off by a mean of 0.20 eV (9.8%), which passes the limit of 12% that was set beforehand, as do its trends. It had no case like this one, so this counts as unchecked.", "On 14 measured vertical detachment energies (two thirds of them of metal halides' closed-shell anions), ωB97M-V is off by a mean of 0.13 eV (2.7%), but that is too few to judge. It gave no value for 1 more. Its mean signed error is -2.0%, and its largest is 0.22 eV. Its differences between related molecules are 17% off, and 5 of the 5 that are clearly not zero have the right sign. The other methods' mean errors are PBE0-D3(BJ) 11.1% on 14, r²SCAN-D4 15.0% on 14, B2GP-PLYP-D3(BJ) 5.4% on 14, CCSD(T) 1.2% on 14.", "On 16 measured thresholds of dissociative ionisation (of halomethanes, three hydrides and three carbonyls), ωB97M-V is off by a mean of 0.25 eV (2.1%), which passes the limit of 3% that was set beforehand, as do its trends. It had no case like this one, so this counts as unchecked.", "Vertical affinities and the other thresholds have no check of their own."], "check_of_the_search": "120 of these molecules, of up to 25 atoms, were drawn at random and calculated again from other starts, with twice the search. Of 63 main-group ones, 59 kept their ionisation energies and adiabatic affinity within 0.05 eV (about 0.5% of an ionisation energy), and in 1 a value changed by over 0.2 eV or only one search found the ion. Of 57 with a transition metal, 54 kept their ionisation energies and adiabatic affinity within 0.05 eV (about 0.5% of an ionisation energy), and in none a value changed by over 0.2 eV or only one search found the ion.", "check_in_a_second_code": "Psi4 1.11 repeated ωB97M-V's single points for 56 small molecules drawn at random, from its own first guess and with no search for the electronic state. Of 99 adiabatic ionisation energies and affinities, 88 agree within 0.02 eV (about 0.2% of an ionisation energy, or 1% of an affinity), and 9 differ by over 0.1 eV. In 8 of those Psi4's total energies are the higher, as they would be if it stopped in a higher state. The median difference is 0.3 meV. ", "doubts": ["Some of these results are doubtful; see the notes after them."], "ionisation": {"vertical_ionisation_energy": {"eV": {"ωB97M-V": 9.13, "PBE0-D3(BJ)": 9.05, "r²SCAN-D4": 8.89, "B2GP-PLYP-D3(BJ)": 8.9, "CCSD(T)": 8.95}, "agreement": "They agree on its sign, and span 0.24 eV (3% of ωB97M-V's).", "of_which_eV": {"spin–orbit": 0.0}}, "adiabatic_ionisation_energy": {"the_ion_is": "rearranged", "eV": {"ωB97M-V": 8.72, "PBE0-D3(BJ)": 8.67, "r²SCAN-D4": 8.77, "B2GP-PLYP-D3(BJ)": 8.68, "CCSD(T)": 8.75}, "agreement": "They agree on its sign, and span 0.10 eV (1% of ωB97M-V's).", "of_which_eV": {"zero-point": 0.05, "spin–orbit": 0.0}}, "the_ion's_relaxation_from_the_neutral's_structure_in_ωB97M-V_eV": -0.45, "the_orbital_that_is_emptied_in_ωB97M-V": {"percent_on": {"Mo 4d": 71, "Cl 3p": 26}, "rms_radius_Å": 1.5, "without_that_electron_it_is_a": "doublet"}, "notes": ["MoH2Cl2⁺ has 1 new H–H contact at a bonding distance (0.79 Å).", "A spectrum is unlikely to show the adiabatic value, since that form is so unlike the neutral, and a barrier may lie between them.", "In the search's def2-SVP, the lowest form with the neutral's bonds is a doublet 0.2 eV higher, which may not be a minimum."]}, "attachment": {"vertical_electron_affinity": {"eV": {"ωB97M-V": 1.83, "PBE0-D3(BJ)": 1.78, "r²SCAN-D4": 1.69, "B2GP-PLYP-D3(BJ)": 1.74, "CCSD(T)": 1.84}, "agreement": "They agree on its sign, and span 0.15 eV (8% of ωB97M-V's).", "of_which_eV": {"spin–orbit": 0.0}}, "adiabatic_electron_affinity": {"eV": {"ωB97M-V": 2.47, "PBE0-D3(BJ)": 2.37, "r²SCAN-D4": 2.28, "B2GP-PLYP-D3(BJ)": 2.35, "CCSD(T)": 2.46}, "agreement": "They agree on its sign, and span 0.19 eV (8% of ωB97M-V's).", "of_which_eV": {"zero-point": 0.06, "spin–orbit": 0.0}}, "anion's_vertical_detachment_energy": {"eV": {"ωB97M-V": 2.92, "PBE0-D3(BJ)": 2.84, "r²SCAN-D4": 2.73, "B2GP-PLYP-D3(BJ)": 2.81, "CCSD(T)": 2.87}, "agreement": "They agree on its sign, and span 0.19 eV (7% of ωB97M-V's).", "of_which_eV": {"spin–orbit": 0.0}}, "the_ion's_relaxation_from_the_neutral's_structure_in_ωB97M-V_eV": -0.58, "the_extra_electron's_orbital_in_the_relaxed_anion_in_ωB97M-V": {"percent_on": {"Mo 4d": 75, "Cl 3p": 21}, "rms_radius_Å": 1.6, "without_that_electron_it_is_a": "triplet"}}, "breaking": {"a_threshold_is": "The least energy that an electron has to bring, for two parts at rest in their lowest forms. An ion can appear later than that, since no barrier or rate of breaking is calculated, and attachment happens only at the molecule's resonances, which aren't calculated either. A negative threshold means that the step gives out energy. To break a bond into neutrals or an ion pair, an electron usually has to excite the molecule first, which can take several eV more than the energy given. Only the breaks that are listed were calculated, and another, such as one within a ligand or the loss of H2 or HX, may need less.", "breaks": [{"parts": [{"species": "MoHCl2", "name": "dichlorohydridomolybdenum", "spins": {"MoHCl2": "quartet", "MoHCl2⁺": "triplet", "MoHCl2⁻": "quintet"}, "in_ωB97M-V_eV": {"adiabatic ionisation energy": 8.84, "adiabatic electron affinity": 2.46}}, {"species": "H", "name": "hydrogen atom", "spins": {"H": "doublet", "H⁺": "singlet", "H⁻": "singlet"}, "in_ωB97M-V_eV": {"adiabatic ionisation energy": 13.45, "adiabatic electron affinity": 0.76}}], "thresholds": [{"bond dissociation energy at 0 K": "MoH2Cl2 → MoHCl2 + H", "eV": {"ωB97M-V": 2.47, "PBE0-D3(BJ)": 2.4, "r²SCAN-D4": 2.56, "B2GP-PLYP-D3(BJ)": 2.46, "CCSD(T)": 2.49}, "agreement": "They agree on its sign, and span 0.16 eV (6% of ωB97M-V's).", "of_which_eV": {"zero-point": -0.19, "spin–orbit": 0.0}}, {"dissociative ionisation": "e⁻ + MoH2Cl2 → MoHCl2⁺ + H + 2 e⁻", "eV": {"ωB97M-V": 11.31, "PBE0-D3(BJ)": 11.18, "r²SCAN-D4": 11.21, "B2GP-PLYP-D3(BJ)": 11.13, "CCSD(T)": 11.23}, "agreement": "They agree on its sign, and span 0.18 eV (2% of ωB97M-V's).", "of_which_eV": {"zero-point": -0.17, "spin–orbit": 0.0}, "dissociation_energy_of_MoH2Cl2⁺_into_these_in_ωB97M-V_eV": 2.59}, {"dissociative ionisation": "e⁻ + MoH2Cl2 → MoHCl2 + H⁺ + 2 e⁻", "eV": {"ωB97M-V": 15.92, "PBE0-D3(BJ)": 16.04, "r²SCAN-D4": 16.17, "B2GP-PLYP-D3(BJ)": 16.04, "CCSD(T)": 16.09}, "agreement": "They agree on its sign, and span 0.25 eV (2% of ωB97M-V's).", "of_which_eV": {"zero-point": -0.19, "spin–orbit": 0.0}, "dissociation_energy_of_MoH2Cl2⁺_into_these_in_ωB97M-V_eV": 7.21}, {"dissociative attachment": "e⁻ + MoH2Cl2 → MoHCl2⁻ + H", "eV": {"ωB97M-V": 0.01, "PBE0-D3(BJ)": 0.01, "r²SCAN-D4": 0.23, "B2GP-PLYP-D3(BJ)": 0.07, "CCSD(T)": 0.01}, "agreement": "They leave its sign open, as one is within 0.05 eV of zero, and span 0.22 eV.", "of_which_eV": {"zero-point": -0.23, "spin–orbit": 0.0}, "dissociation_energy_of_MoH2Cl2⁻_into_these_in_ωB97M-V_eV": 2.49}, {"dissociative attachment": "e⁻ + MoH2Cl2 → MoHCl2 + H⁻", "eV": {"ωB97M-V": 1.71, "PBE0-D3(BJ)": 1.82, "r²SCAN-D4": 1.89, "B2GP-PLYP-D3(BJ)": 1.95, "CCSD(T)": 1.77}, "agreement": "They agree on its sign, and span 0.24 eV (14% of ωB97M-V's).", "of_which_eV": {"zero-point": -0.19, "spin–orbit": 0.0}, "dissociation_energy_of_MoH2Cl2⁻_into_these_in_ωB97M-V_eV": 4.18}, {"ion pair": "e⁻ + MoH2Cl2 → MoHCl2⁺ + H⁻ + e⁻", "eV": {"ωB97M-V": 10.55, "PBE0-D3(BJ)": 10.59, "r²SCAN-D4": 10.53, "B2GP-PLYP-D3(BJ)": 10.62, "CCSD(T)": 10.5}, "agreement": "They agree on its sign, and span 0.12 eV (1% of ωB97M-V's).", "of_which_eV": {"zero-point": -0.17, "spin–orbit": 0.0}}]}, {"parts": [{"species": "MoH2Cl", "name": "chlorodihydridomolybdenum", "spins": {"MoH2Cl": "quartet", "MoH2Cl⁺": "quintet", "MoH2Cl⁻": "quintet"}, "in_ωB97M-V_eV": {"adiabatic ionisation energy, to MoH2Cl⁺ (rearranged)": 8.04, "adiabatic electron affinity": 1.96}, "notes": ["MoH2Cl⁺ has 1 new H–H contact at a bonding distance (0.78 Å).", "In the search's def2-SVP, the lowest form with the neutral's bonds is a triplet 0.7 eV higher, which may not be a minimum."]}, {"species": "Cl", "name": "chlorine atom", "spins": {"Cl": "doublet", "Cl⁺": "triplet", "Cl⁻": "singlet"}, "in_ωB97M-V_eV": {"adiabatic ionisation energy": 12.99, "adiabatic electron affinity": 3.59}}], "thresholds": [{"bond dissociation energy at 0 K": "MoH2Cl2 → MoH2Cl + Cl", "eV": {"ωB97M-V": 3.95, "PBE0-D3(BJ)": 3.96, "r²SCAN-D4": 4.1, "B2GP-PLYP-D3(BJ)": 4.03, "CCSD(T)": 3.97}, "agreement": "They agree on its sign, and span 0.15 eV (4% of ωB97M-V's).", "of_which_eV": {"zero-point": -0.07, "spin–orbit": -0.04}}, {"dissociative ionisation": "e⁻ + MoH2Cl2 → MoH2Cl⁺ (rearranged) + Cl + 2 e⁻", "eV": {"ωB97M-V": 11.98, "PBE0-D3(BJ)": 12.01, "r²SCAN-D4": 12.31, "B2GP-PLYP-D3(BJ)": 12.02, "CCSD(T)": 12.02}, "agreement": "They agree on its sign, and span 0.33 eV (3% of ωB97M-V's).", "of_which_eV": {"zero-point": 0.0, "spin–orbit": -0.04}, "dissociation_energy_of_MoH2Cl2⁺_into_these_in_ωB97M-V_eV": 3.27}, {"dissociative ionisation": "e⁻ + MoH2Cl2 → MoH2Cl + Cl⁺ + 2 e⁻", "eV": {"ωB97M-V": 16.93, "PBE0-D3(BJ)": 16.93, "r²SCAN-D4": 17.13, "B2GP-PLYP-D3(BJ)": 16.92, "CCSD(T)": 16.87}, "agreement": "They agree on its sign, and span 0.26 eV (2% of ωB97M-V's).", "of_which_eV": {"zero-point": -0.07, "spin–orbit": -0.01}, "dissociation_energy_of_MoH2Cl2⁺_into_these_in_ωB97M-V_eV": 8.21}, {"dissociative attachment": "e⁻ + MoH2Cl2 → MoH2Cl⁻ + Cl", "eV": {"ωB97M-V": 1.99, "PBE0-D3(BJ)": 2.03, "r²SCAN-D4": 2.22, "B2GP-PLYP-D3(BJ)": 2.13, "CCSD(T)": 1.93}, "agreement": "They agree on its sign, and span 0.29 eV (15% of ωB97M-V's).", "of_which_eV": {"zero-point": -0.13, "spin–orbit": -0.04}, "dissociation_energy_of_MoH2Cl2⁻_into_these_in_ωB97M-V_eV": 4.46}, {"dissociative attachment": "e⁻ + MoH2Cl2 → MoH2Cl + Cl⁻", "eV": {"ωB97M-V": 0.36, "PBE0-D3(BJ)": 0.44, "r²SCAN-D4": 0.53, "B2GP-PLYP-D3(BJ)": 0.52, "CCSD(T)": 0.45}, "agreement": "They agree on its sign, and span 0.17 eV (47% of ωB97M-V's).", "of_which_eV": {"zero-point": -0.07, "spin–orbit": 0.0}, "dissociation_energy_of_MoH2Cl2⁻_into_these_in_ωB97M-V_eV": 2.83}, {"ion pair": "e⁻ + MoH2Cl2 → MoH2Cl⁺ (rearranged) + Cl⁻ + e⁻", "eV": {"ωB97M-V": 8.4, "PBE0-D3(BJ)": 8.49, "r²SCAN-D4": 8.74, "B2GP-PLYP-D3(BJ)": 8.51, "CCSD(T)": 8.5}, "agreement": "They agree on its sign, and span 0.34 eV (4% of ωB97M-V's).", "of_which_eV": {"zero-point": 0.0, "spin–orbit": 0.0}}]}], "notes": ["In ωB97M-V the lowest dissociative ionisation here is e⁻ + MoH2Cl2 → MoHCl2⁺ + H + 2 e⁻, at 11.31 eV. It's the lowest in the other methods too.", "In ωB97M-V the lowest dissociative attachment here is e⁻ + MoH2Cl2 → MoHCl2⁻ + H, at 0.01 eV. It's the lowest in the other methods too."]}, "structures": [{"species": "MoH2Cl2", "spin": "triplet", "⟨S²⟩_in_ωB97M-V": 2.01, "spins_relaxed": ["singlet", "triplet"], "electronic_energies_of_other_low_spins_over_this_one_eV": {"singlet": {"ωB97M-V": 0.31, "PBE0-D3(BJ)": 0.35, "r²SCAN-D4": 0.37, "B2GP-PLYP-D3(BJ)": 0.34, "note": "This is a mixture of spins (⟨S²⟩ is 0.91 in ωB97M-V), so the pure singlet's gap may differ much. It's probably about twice as large."}}, "starts_relaxed": {"by the learned potential": 34, "by DFT": 10}, "in_ωB97X-D3(BJ)": {"parts": [{"part": "Mo", "count": 1, "Hirshfeld_charge_e": 0.56, "Hirshfeld_spin": 1.76}, {"part": "H", "count": 2, "distances_Å": {"Mo–H": 1.671}, "Hirshfeld_charge_e": -0.11, "Hirshfeld_spin": 0.01}, {"part": "Cl", "count": 2, "distances_Å": {"Mo–Cl": 2.225}, "Hirshfeld_charge_e": -0.17, "Hirshfeld_spin": 0.11}], "angles_degrees": {"Cl–Mo–Cl": [122], "Cl–Mo–H": [108], "H–Mo–H": [101]}, "zero_point_energy_eV": 0.413, "harmonic_wavenumbers_cm⁻¹": "96 212 407 413 429 543 544 1991 2033", "atoms_Å": "Mo 0.000 0.000 0.000; H 0.415 -1.617 -0.077; H 0.092 0.422 -1.614; Cl 1.616 1.079 1.084; Cl -2.128 0.125 0.639"}}, {"species": "MoH2Cl2⁺", "spin": "quartet", "⟨S²⟩_in_ωB97M-V": 3.76, "spins_relaxed": ["doublet", "quartet"], "electronic_energies_of_other_low_spins_over_this_one_eV": {"doublet": {"ωB97M-V": 0.16, "PBE0-D3(BJ)": 0.13, "r²SCAN-D4": -0.07, "B2GP-PLYP-D3(BJ)": -0.01}}, "starts_relaxed": {"by the learned potential": 44, "by DFT": 18}, "in_ωB97X-D3(BJ)": {"parts": [{"part": "Mo", "count": 1, "Hirshfeld_charge_e": 0.85, "Hirshfeld_spin": 2.58}, {"part": "H", "count": 1, "distances_Å": {"Mo–H": 1.989}, "Hirshfeld_charge_e": 0.11, "Hirshfeld_spin": 0.04}, {"part": "H", "count": 1, "distances_Å": {"Mo–H": 2.009}, "Hirshfeld_charge_e": 0.1, "Hirshfeld_spin": 0.05}, {"part": "Cl", "count": 2, "distances_Å": {"Mo–Cl": 2.182}, "Hirshfeld_charge_e": -0.03, "Hirshfeld_spin": 0.16}], "angles_degrees": {"Cl–Mo–Cl": [120], "Cl–Mo–H": [93, 104, 108], "H–Mo–H": [23]}, "zero_point_energy_eV": 0.459, "harmonic_wavenumbers_cm⁻¹": "80 105 117 249 468 496 840 1219 3830", "atoms_Å": "Mo 0.000 0.000 0.000; H 0.369 -1.800 -0.760; H 0.550 -1.353 -1.380; Cl 1.708 0.383 1.303; Cl -1.916 -0.629 0.843"}}, {"species": "MoH2Cl2⁻", "spin": "quartet", "⟨S²⟩_in_ωB97M-V": 3.77, "spins_relaxed": ["doublet", "quartet"], "electronic_energies_of_other_low_spins_over_this_one_eV": {"doublet": {"ωB97M-V": 0.54, "PBE0-D3(BJ)": 0.59, "r²SCAN-D4": 0.59, "B2GP-PLYP-D3(BJ)": 0.58, "note": "This is a mixture of spins (⟨S²⟩ is 1.41 in ωB97M-V), so the pure doublet's gap may differ much."}}, "starts_relaxed": {"by the learned potential": 44, "by DFT": 18}, "in_ωB97X-D3(BJ)": {"parts": [{"part": "Mo", "count": 1, "Hirshfeld_charge_e": 0.25, "Hirshfeld_spin": 2.68}, {"part": "H", "count": 2, "distances_Å": {"Mo–H": 1.699}, "Hirshfeld_charge_e": -0.18, "Hirshfeld_spin": 0.03}, {"part": "Cl", "count": 2, "distances_Å": {"Mo–Cl": 2.394}, "Hirshfeld_charge_e": -0.44, "Hirshfeld_spin": 0.14}], "angles_degrees": {"Cl–Mo–Cl": [147], "Cl–Mo–H": [101], "H–Mo–H": [98]}, "zero_point_energy_eV": 0.355, "harmonic_wavenumbers_cm⁻¹": "80 182 297 299 315 385 446 1833 1891", "atoms_Å": "Mo 0.000 0.000 0.000; H 0.434 -1.638 -0.131; H 0.089 0.398 -1.650; Cl 2.050 0.941 0.802; Cl -2.370 -0.186 0.284"}}], "notes_on_the_results": {"doubts": ["The methods disagree on the spin of MoH2Cl2⁺: the doublet is lower in r²SCAN-D4, by up to 0.07 eV. The relaxed MoH2Cl2⁺ is taken as the quartet in every method."]}, "run_times": ["search over shapes, conformers and spins, with the learned potential OrbMol-v2, 3 runs (4 to 5 atoms): 11 to 12 s each on 4 vCPUs (Intel Xeon).", "ωB97X-D3(BJ) relaxations of a neutral species, with its vibrations, and its single points in four functionals and with spin–orbit coupling, and its ions at that structure, its Hartree–Fock orbitals and its dipole in small fields, in PySCF, 5 runs (1 to 5 atoms): 6 to 784 s each on 4 vCPUs (AMD EPYC, Intel Xeon).", "CCSD(T) in a quadruple-zeta basis, in PySCF, 15 runs (4 to 5 atoms): 114 to 847 s each on 8 vCPUs (AMD EPYC, Intel Xeon).", "search over the ions' shapes, conformers and spins, with the learned potential OrbMol-v2, 3 runs (4 to 5 atoms): 24 to 42 s each on 4 vCPUs (Intel Xeon).", "ωB97X-D3(BJ) relaxations of a cation, with its vibrations, and its single points in four functionals and with spin–orbit coupling, in PySCF, 5 runs (1 to 5 atoms): 4 to 725 s each on 4 vCPUs (AMD EPYC, Intel Xeon).", "ωB97X-D3(BJ) relaxations of an anion, with its vibrations, and its single points in four functionals and with spin–orbit coupling, in PySCF, 5 runs (1 to 5 atoms): 4 to 618 s each on 4 vCPUs (AMD EPYC, Intel Xeon).", "CCSD(T) in a quadruple-zeta basis, in PySCF, 6 runs (1 atoms): 4 to 10 s each on 4 vCPUs (AMD EPYC)."]}